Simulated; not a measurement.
{"reaction": "SiH2(NHtBu)2 + H2O → SiH2(NHtBu)(OH) + tBuNH2", "what": "Exchange of NHtBu in bis(tert-butylamino)silane (BTBAS) with H2O, in the gas", "ligands": {"NHtBu": "tert-butylamido", "OH": "hydroxo"}, "about": "Each species is calculated as one uncharged molecule in vacuum, in its lowest form found, whatever its form in a real solid, liquid or vapour. Molecules are chosen to fill series, and some have never been made.", "series": ["Exchange of X in SiH2X2 with H2O, in the gas", "Exchange of NHtBu in SiH2(NHtBu)2 with a co-reactant, in the gas"], "method": {"program": "The DFT code, in Gaussian basis sets, with all electrons and scalar relativity (X2C).", "structures": "Shapes, conformers and spins were searched with the learned potential OrbMol-v2. The lowest few of each spin were then relaxed in PBE0-D3(BJ), which also gave the harmonic vibrations. That used x2c-TZVPPall on C and H, and the energies' basis on other atoms.", "energies": "Single points on those structures, each with a search for lower electronic states, in x2c-TZVPPall (quadruple zeta from K on) with added diffuse functions, and with no counterpoise correction. Open shells are unrestricted, and so is a singlet where that lowers it. Each species has the spin that is lowest in ωB97M-V, which is the main method. ωB97M(2) is a double hybrid.", "CCSD(T)": "On restricted Hartree–Fock orbitals, in x2c-TZVPPall, plus MP2's change on going to x2c-QZVPPall with added diffuse functions. Hf to Hg instead have cc-pwCVTZ-PP and cc-pwCVQZ-PP, with core potentials. The valence is correlated, with any shells just under it, and the rest is frozen. It isn't extrapolated to a complete basis.", "thermal_terms": "An ideal gas at 1 bar, of rigid rotors with PBE0-D3(BJ)'s unscaled harmonic vibrations. The entropy of modes under about 100 cm⁻¹ is damped by Grimme's formula. Only one conformer counts, so entropies and free energies of floppy molecules are rough. All the methods share these terms, and the spin–orbit shift.", "charges_and_bond_orders": "Intrinsic charges and spin populations come from the DFT code's own form of intrinsic atomic orbitals, and bond orders are Wiberg–Mayer indices in similar orbitals.", "spin_orbit_coupling": "Only degenerate radicals' first-order lowering is counted, from their PBE0 orbitals, or for a free atom from the DFT code's built-in PBE atom."}, "check_against_measurements": "This reaction counts as unchecked, as the check had too few cases like it. On 30 measured exchange enthalpies (nearly all the mean, per ligand, of replacing all of a centre's halides, methyls or hydrides with HF or water), ωB97M-V is off by a mean of 5 kJ/mol (11%), and passes the marks that were set beforehand.", "check_of_the_search": "Of 139 random reactions that were searched again, with 2.5 times the effort and other random starts, 0 of 263 species and 2 of 32 saddles came out over 4 kJ/mol lower. The largest fall in a barrier was 41 kJ/mol (13%). The reaction enthalpies moved by a mean of 0.1 kJ/mol (0.04%). That leaves out 1 whose repeat hadn't ended.", "products_less_reactants": {"enthalpy_at_298_K_kJ_per_mol": {"ωB97M-V": -39.9, "PBE0-D3(BJ)": -37.5, "r²SCAN-D4": -43.9, "ωB97M(2)": -41.4, "CCSD(T)": -41.1}, "agreement": "The 5 values agree on its sign. They span 6 kJ/mol, or 16% of ωB97M-V's.", "its_parts_kJ_per_mol": {"ωB97M-V electronic energy": -42.4, "spin–orbit shift": 0.0, "PBE0-D3(BJ) zero-point energy": 6.6, "heating to 298 K": -4.1}, "PBE0-D3(BJ)_entropy_at_298_K_J_per_mol_K": 34, "ωB97M-V_Gibbs_energy_at_1_bar_kJ_per_mol": {"298 K": -50, "500 K": -58, "700 K": -67}, "D3(BJ)_dispersion's_part_of_PBE0's_value_kJ_per_mol": 13.6}, "barrier": {"path": "One step, in the reactant's spin, in which one molecule of the co-reactant binds to the centre, and passes a hydrogen to the leaving ligand's donor atom. No other mechanism was searched, and one may be faster. Any complex of the two reactants isn't calculated here. Where a Lewis acid meets a base such as NH3 or H2O, the barrier from their complex can be higher by 100 kJ/mol or more.", "search": "It's the lowest found in 40 tries with the learned potential OrbMol-v2, refined in PBE0-D3(BJ). Only the potential's own saddle, which lies close by, was followed downhill to both sides.", "check_against_measurements": "This kind of step is unchecked, as the check had no such case. A check on 9 measured activation energies (of β-hydride elimination from alkyls of B, Al and Ga, and of the decay of SiH4, Si2H6 and GeH4) missed its marks, as only 5 gave a saddle in PBE0. With ωB97M-V added for such saddles, 9 of the same cases give one, and ωB97M-V is off by a mean of 10 kJ/mol (6.3%), and most on Si2H6, whose saddle lies under its products. Its changes between like molecules are 83% off, and too few are clear for a verdict.", "from_the_separate_reactants_to_the_saddle_without_tunnelling": {"enthalpy_at_298_K_kJ_per_mol": {"ωB97M-V": 72.6, "PBE0-D3(BJ)": 63.4, "r²SCAN-D4": 59.4, "ωB97M(2)": 74.3, "CCSD(T)": 75.7}, "agreement": "The 5 values agree on its sign. They span 16 kJ/mol, or 23% of ωB97M-V's.", "its_parts_kJ_per_mol": {"ωB97M-V electronic energy": 75.9, "spin–orbit shift": 0.0, "PBE0-D3(BJ) zero-point energy": 2.4, "heating to 298 K": -5.8}, "PBE0-D3(BJ)_entropy_at_298_K_J_per_mol_K": -159, "ωB97M-V_Gibbs_energy_at_1_bar_kJ_per_mol": {"298 K": 120, "500 K": 153, "700 K": 185}, "D3(BJ)_dispersion's_part_of_PBE0's_value_kJ_per_mol": -6.4}, "saddle_in_PBE0-D3(BJ)": {"imaginary_wavenumber_cm⁻¹": 1030, "breaking": [{"bond": "O–H", "length_Å": 1.268, "order": 0.36}, {"bond": "Si–N", "length_Å": 1.867, "order": 0.62}], "forming": [{"bond": "N–H", "length_Å": 1.223, "order": 0.49}, {"bond": "Si–O", "length_Å": 2.115, "order": 0.27}], "moving_hydrogen's_intrinsic_charge_e": 0.34, "centre's_intrinsic_charge_e": 1.06, "atoms_Å": "Si 0.000 0.000 0.000; H -0.120 -0.863 -1.196; H -0.167 1.365 -0.621; C -3.034 1.482 0.350; C -2.092 1.236 1.529; C -2.911 0.844 2.752; C -1.312 2.511 1.842; N -1.165 0.136 1.252; H -3.740 2.287 0.571; H -2.468 1.758 -0.540; H -3.603 0.577 0.126; H -2.260 0.666 3.611; H -3.617 1.633 3.015; H -3.484 -0.067 2.557; H -1.993 3.333 2.073; H -0.698 2.808 0.991; H -0.660 2.351 2.703; H -1.437 -0.722 1.702; C 4.196 0.255 0.470; C 2.919 0.509 -0.322; C 2.881 -0.396 -1.545; C 2.847 1.972 -0.740; N 1.775 0.174 0.552; H 4.227 0.877 1.369; H 4.261 -0.791 0.774; H 5.074 0.495 -0.132; H 2.865 -1.448 -1.252; H 1.997 -0.202 -2.153; H 3.763 -0.221 -2.161; H 2.871 2.628 0.135; H 1.929 2.176 -1.291; H 3.699 2.228 -1.373; H 1.783 0.778 1.369; O 0.610 -1.820 0.889; H 1.559 -0.978 0.900; H 0.337 -2.040 1.781"}}, "rates": {"method": "Transition-state theory for this one path, with no tunnelling or recrossing, for a free precursor molecule in 100 Pa of the co-reactant. It's capped where the step or its reverse would outrun the collisions of hard spheres 5 Å across. Where the two bind by over about 90 kJ/mol, most of the precursor can be held as their complex, and reacts more slowly than this. It's the forward rate alone, in the high-pressure limit, so a small molecule at a reactor's pressure can be far slower, and a surface far faster. The rates aren't checked against measurements, and an error of 10 kJ/mol changes one 8-fold at 300 °C. The methods share their entropies, whose error can be tenfold too, and isn't in the spread.", "200 °C": {"log10_of_the_rate_per_s": {"ωB97M-V": -6.4, "PBE0-D3(BJ)": -5.4, "r²SCAN-D4": -4.9, "ωB97M(2)": -6.6, "CCSD(T)": -6.7}, "spread_across_methods_in_powers_of_ten": 1.8, "in_ωB97M-V": {"set_by": "the saddle", "ΔH_kJ_per_mol": 72, "log10_of_the_prefactor_of_exp(−ΔH/RT)_per_s": 1.6}}, "300 °C": {"log10_of_the_rate_per_s": {"ωB97M-V": -4.9, "PBE0-D3(BJ)": -4.1, "r²SCAN-D4": -3.7, "ωB97M(2)": -5.1, "CCSD(T)": -5.2}, "spread_across_methods_in_powers_of_ten": 1.5, "in_ωB97M-V": {"set_by": "the saddle", "ΔH_kJ_per_mol": 72, "log10_of_the_prefactor_of_exp(−ΔH/RT)_per_s": 1.7}}, "400 °C": {"log10_of_the_rate_per_s": {"ωB97M-V": -3.9, "PBE0-D3(BJ)": -3.2, "r²SCAN-D4": -2.9, "ωB97M(2)": -4.0, "CCSD(T)": -4.1}, "spread_across_methods_in_powers_of_ten": 1.3, "in_ωB97M-V": {"set_by": "the saddle", "ΔH_kJ_per_mol": 73, "log10_of_the_prefactor_of_exp(−ΔH/RT)_per_s": 1.8}}}, "species": [{"species": "SiH2(NHtBu)2", "name": "bis(tert-butylamino)silane (BTBAS)", "formula": "C8H22N2Si", "spin": "singlet", "starts_relaxed": {"by the learned potential": 32, "by DFT, until clearly higher": 2}, "in_PBE0-D3(BJ)": {"bonds_to_the_centre": [{"ligand": "H", "count": 2, "distances_Å": {"Si–H": 1.486}, "bond_order": 0.91, "relaxed_force_constant_N_per_m": 277, "ligand's_intrinsic_charge_e": -0.16}, {"ligand": "NHtBu", "count": 2, "distances_Å": {"Si–N": 1.719}, "bond_order": 0.87, "relaxed_force_constant_N_per_m": 406, "ligand's_intrinsic_charge_e": -0.35}], "angles_degrees": {"H–Si–H": [111], "H–Si–N": [102, 112, 113], "N–Si–N": [118]}, "centre's_charge_e": {"intrinsic": 1.02, "Bader": 2.96}, "dipole_moment_D": 1.22, "highest_filled_level_eV": -6.43, "orbital_gap_eV": 6.19, "zero_point_energy_kJ_per_mol": 774.4, "entropy_at_298_K_J_per_mol_K": 502, "strongest_harmonic_infrared_bands_[cm⁻¹,km/mol]": [[927, 238], [938, 153], [1271, 189], [2184, 141], [3126, 131]], "atoms_Å": "Si 0.000 0.000 0.000; H 0.107 -1.473 -0.159; H -1.051 0.551 -0.901; C -0.699 2.568 1.665; C -0.980 1.265 2.402; C -2.491 1.071 2.527; C -0.355 1.324 3.794; N -0.390 0.149 1.667; H -1.132 3.407 2.212; H 0.373 2.738 1.564; H -1.143 2.560 0.667; H -2.715 0.136 3.046; H -2.953 1.887 3.088; H -2.950 1.026 1.538; H -0.786 2.135 4.385; H 0.722 1.480 3.722; H -0.527 0.388 4.332; H -0.504 -0.728 2.154; C 3.082 1.693 1.004; C 2.790 0.685 -0.109; C 3.035 -0.725 0.413; C 3.710 0.954 -1.295; N 1.407 0.799 -0.563; H 2.889 2.712 0.659; H 2.442 1.496 1.866; H 4.124 1.637 1.327; H 2.395 -0.942 1.272; H 2.834 -1.466 -0.361; H 4.072 -0.831 0.736; H 3.537 1.956 -1.696; H 3.524 0.232 -2.092; H 4.759 0.889 -1.001; H 1.250 1.619 -1.127"}}, {"species": "H2O", "name": "water", "formula": "H2O", "smiles": "O", "spin": "singlet"}, {"species": "SiH2(NHtBu)(OH)", "name": "(tert-butylamino)(hydroxy)silane", "formula": "C4H13NOSi", "spin": "singlet", "starts_relaxed": {"by the learned potential": 36, "by DFT, until clearly higher": 3}, "in_PBE0-D3(BJ)": {"bonds_to_the_centre": [{"ligand": "H", "count": 2, "distances_Å": {"Si–H": 1.478}, "bond_order": 0.9, "relaxed_force_constant_N_per_m": 289, "ligand's_intrinsic_charge_e": -0.16}, {"ligand": "NHtBu", "count": 1, "distances_Å": {"Si–N": 1.706}, "bond_order": 0.93, "relaxed_force_constant_N_per_m": 444, "ligand's_intrinsic_charge_e": -0.33}, {"ligand": "OH", "count": 1, "distances_Å": {"Si–O": 1.654}, "bond_order": 0.76, "relaxed_force_constant_N_per_m": 443, "ligand's_intrinsic_charge_e": -0.48}], "angles_degrees": {"H–Si–H": [112], "H–Si–N": [104, 113], "H–Si–O": [102, 111], "N–Si–O": [116]}, "centre's_charge_e": {"intrinsic": 1.14, "Bader": 2.99}, "dipole_moment_D": 2.22, "highest_filled_level_eV": -6.95, "orbital_gap_eV": 6.61, "zero_point_energy_kJ_per_mol": 447.6, "entropy_at_298_K_J_per_mol_K": 401, "strongest_harmonic_infrared_bands_[cm⁻¹,km/mol]": [[933, 241], [955, 142], [1271, 95], [2206, 158], [2252, 99]], "atoms_Å": "Si 0.000 0.000 0.000; H -1.114 0.578 -0.781; H -0.491 -0.788 1.161; C 1.109 2.632 -1.241; C 1.754 2.269 0.089; C 3.198 1.825 -0.148; C 1.735 3.480 1.015; N 0.991 1.191 0.715; H 1.669 3.437 -1.720; H 1.104 1.780 -1.926; H 0.080 2.966 -1.098; H 3.669 1.534 0.794; H 3.224 0.967 -0.823; H 3.792 2.628 -0.590; H 2.178 3.232 1.983; H 0.711 3.814 1.184; H 2.308 4.307 0.589; H 1.260 1.029 1.674; O 0.733 -0.975 -1.117; H 1.487 -1.483 -0.818"}}, {"species": "tBuNH2", "name": "tert-butylamine", "formula": "C4H11N", "smiles": "CC(C)(C)N", "spin": "singlet"}], "run_times": ["search over shapes, conformers and spins, with the learned potential OrbMol-v2, 4 runs (3 to 33 atoms): 13 to 97 s each on 4 vCPUs (AMD EPYC, Intel Xeon).", "PBE0-D3(BJ) relaxations and vibrations, in the DFT code (33 atoms): 94 s on 16 vCPUs (AMD EPYC).", "single points in four functionals, with PBE0's charges and bond orders, in the DFT code, 2 runs (33 to 36 atoms): 84 to 106 s each on 16 vCPUs (AMD EPYC).", "PBE0-D3(BJ) relaxations and vibrations, in the DFT code, 2 runs (3 to 16 atoms): 7 to 31 s each on 4 vCPUs (AMD EPYC).", "single points in four functionals, with PBE0's charges and bond orders, in the DFT code, 2 runs (3 to 16 atoms): 13 to 60 s each on 4 vCPUs (AMD EPYC).", "PBE0-D3(BJ) relaxations and vibrations, in the DFT code (20 atoms): 57 s on 8 vCPUs (AMD EPYC).", "single points in four functionals, with PBE0's charges and bond orders, in the DFT code (20 atoms): 61 s on 8 vCPUs (AMD EPYC).", "CCSD(T) in a triple-zeta basis, and MP2 in a quadruple-zeta one, in the DFT code, 2 runs (33 to 36 atoms): 48 to 55 s each on one H200.", "CCSD(T) in a triple-zeta basis, and MP2 in a quadruple-zeta one, in the DFT code (3 atoms): 3 s on 4 vCPUs (AMD EPYC).", "CCSD(T) in a triple-zeta basis, and MP2 in a quadruple-zeta one, in the DFT code, 2 runs (16 to 20 atoms): 29 to 149 s each on 16 vCPUs (AMD EPYC).", "search for the saddle point, with the learned potential OrbMol-v2 (36 atoms): 987 s on 4 vCPUs (AMD EPYC).", "PBE0-D3(BJ) saddle search and vibrations, in the DFT code (36 atoms): 139 s on 16 vCPUs (AMD EPYC)."]}